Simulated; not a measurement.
{"formula": "Fr2PdS2", "space_group": "Immm", "property": "spin–orbit splittings at the band edges", "method": {"name": "r²SCAN with spin–orbit coupling", "program": "dft", "known_error": "In our tests on 11 semiconductors with no atom heavier than tellurium, r²SCAN's split-off energies were typically 5% under the measured ones (in Carrier and Wei, arXiv:cond-mat/0403409), while its gaps are usually too narrow, and its spin splittings have had only one test against measurement (Sakano et al., arXiv:1205.3005)."}, "notes": ["The bands, and so the gap, were made self-consistent with spin–orbit coupling, with no atom moved.", "The crystal has an inversion, which with time reversal keeps every level twofold, so no band's spins are split.", "Coordinates of k are in the reciprocal axes of the conventional cell.", "The remaining notes are on the crystal's structure and ground state.", "Nearly all the compounds of Fr from which the hull is built are copies of like elements' compounds, so a missing competing phase is likelier than usual.", "The gap in r²SCAN+rVV10 is typically 20 to 30% too narrow, by our tests."], "values": {"r²SCAN_gap_without_the_coupling_eV": 1.21, "r²SCAN_gap_with_the_coupling_eV": 1.19, "valence_top_at": "Γ", "conduction_bottom_at": "near k = (0.3, 0.54, 0.01)", "valence_spin_splitting_meV": 0, "valence_spin_splitting_coefficient_α_eV_Å": 0, "conduction_spin_splitting_meV": 0, "conduction_spin_splitting_coefficient_α_eV_Å": 0}, "structure": {"cell": {"a": 3.743, "b": 7.519, "c": 10.61}, "sites": [["Fr", "4i", 0, 0, 0.3093], ["Pd", "2b", 0, 0.5, 0.5], ["S", "4g", 0, 0.2009, 0]], "relaxed_in": "r²SCAN+rVV10", "starting_structure": "a guess, made by putting other elements into another crystal's structure, with its cell estimated from like compounds, by learned potentials and a fit to DFT's volumes"}, "ground_state": {"method": "r²SCAN+rVV10", "program": "dft", "energy_above_hull_meV_per_atom": 0, "magnetic_order": "none"}, "notes_on_the_results": {"notes": ["Without the coupling, neither edge is a threefold level that lies clear of the other bands, so no split-off energy is given."]}, "run_times": {"this_property": ["r²SCAN single point, 2 runs (5 atoms): 9 s (72 k-points) and 12 s (288 k-points) on 4 vCPUs (Intel Xeon).", "r²SCAN single point with band energies, 3 runs (5 atoms, 72 k-points): from 7 s (bands at 33 k-points) to 19 s (bands at 94 k-points) on 4 vCPUs (Intel Xeon), summing to 36 s.", "r²SCAN+SOC single point with band energies (5 atoms, 72 k-points, with a search for the band edges over many further k-points): 92 s on 16 vCPUs (Intel Xeon).", "Together these used 28 vCPU-minutes."]}}